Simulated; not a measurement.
{"formula": "EuBeH4", "space_group": "Pnma", "property": "band gap", "method": {"name": "HSE06, without phonons or spin–orbit coupling", "program": "our DFT code", "known_error": "In our tests on three rock-salt chalcogenides of divalent europium, HSE06's gap was 1 to 1.5 eV narrower than the measured one, and we have no test on its other compounds."}, "notes": ["With divalent europium this gap depends on the code: VASP's is usually about 0.3 eV narrower than our DFT code's.", "HSE06's band edges were sought on its k-mesh, at points where the ground state's bands lie at or near their edges, and where its own levels pointed to a narrower gap. So a place that symmetry doesn't fix is usually taken from those bands, and is only rough.", "HSE06 with spin–orbit coupling isn't set up here for magnets.", "Coordinates of k are in the reciprocal axes of the conventional cell.", "The remaining notes are on the crystal's structure and ground state.", "r²SCAN can make the volume of a compound of divalent Eu 5% too small.", "r²SCAN puts europium's filled 4f states too high, so the real gap may be much wider than r²SCAN's.", "r²SCAN can choose the wrong magnetic order, or give one to a crystal that really has none."], "structure": {"cell": {"a": 8.014, "b": 4.628, "c": 6.314}, "sites": [["Eu", "4c", 0.1873, 0.25, 0.1559], ["Be", "4c", 0.0545, 0.25, 0.6925], ["H", "4c", 0.1843, 0.25, 0.5364], ["H", "4c", 0.3821, 0.25, 0.8646], ["H", "8d", 0.0827, 0.0042, 0.8268]], "relaxed_in": "r²SCAN", "starting_structure": "a guess, made by putting other elements into another crystal's structure, and relaxing or resizing it with learned potentials"}, "values": {"band_gap_eV": 1.87, "gap_type": "direct", "valence_top_at": "near k = (0, 0, 0.22)", "conduction_bottom_at": "near k = (0, 0, 0.22)", "least_direct_gap_eV": 1.87, "band_gap_with_spin_orbit_eV": null}, "ground_state": {"method": "r²SCAN", "program": "our DFT code", "energy_above_hull_meV_per_atom": 0, "band_gap_eV": 0.42, "magnetic_order": "ferromagnetic"}, "notes_on_the_results": {"notes": ["Both edges belong to the majority spin.", "The valence bands are as high at Γ, to within 0.01 eV."]}, "run_times": {"this_property": ["Our DFT code, HSE06 single point with band energies (24 atoms, 32 k-points, bands at 4 k-points, spin-polarised): 27 s on 16 vCPUs (AMD EPYC)."]}}